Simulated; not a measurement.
{"formula": "TbWB4", "space_group": "Pbam", "property": "lattice thermal conductivity", "of": {"temperature_K": 300}, "method": {"name": "the phonons' Boltzmann equation with three-phonon, four-phonon and isotope scattering, and wave-like tunnelling between branches, on forces from r²SCAN", "program": "Our DFT code, phono3py 4.13 and FourPhonon 1.3, with our own scripts for the force constants", "known_error": "In our test of r²SCAN near 300 K on 44 crystals that are bonded in three dimensions, it lay typically 13% above single crystals' measured values and 50% above polycrystals', and one in ten was off by a factor of 2."}, "notes": ["The conductivity is a mean over directions, for the perfect lattice as it is at 0 K, whether or not that survives to this temperature.", "The force constants were fitted to the forces in 58 randomly displaced supercells, with Born charges found by perturbation theory in our DFT code with r²SCAN.", "The strongest bonds set the cubic forces' share, which says little of a loosely held atom.", "The carriers' medians are weighted by the heat that each mode carries, and that of the free path needn't be the product of the other two. These medians follow whichever modes still carry the heat, so more scattering can raise them.", "Branches are counted from the lowest at each wavevector.", "The phonons' mesh has 273 wavevectors, and a listed mode's share of the heat is that of all its equivalent wavevectors together. The modes nearest Γ also stand for the longer waves that the mesh misses, so their shares, and those of the lowest frequencies, depend on the mesh.", "Tunnelling between branches is in the conductivity, and is left out of the shares of the heat and of the medians.", "The grains' walls are taken to scatter every phonon. The values by axis within one grain include tunnelling.", "The crystal is taken as perfectly ordered, and any mixing of its elements on one kind of site, as in a solid solution, would usually lower the conductivity, and greatly if their masses differ widely.", "The 4f levels of Tb, which scatter phonons and hold heat in a real crystal, are left out.", "Wavevectors q are in the reciprocal axes of the conventional cell.", "Our tests of these vibrations against measurement had no crystal with a partly filled 4f shell in the core.", "The values leave out spin–orbit coupling.", "The remaining notes are on the crystal's structure and ground state.", "Tb is calculated as trivalent, with its 4f electrons held in the core, so their moment and levels are left out. Its PAW file is pslibrary's, regenerated with an added f projector that was set by agreement with VASP.", "In an intermetallic compound, boride, carbide or silicide of a transition metal, the gap in r²SCAN can be too wide as well as too narrow.", "The ground state's values with spin–orbit coupling are our DFT code's without it, plus the changes that VASP finds in r²SCAN, since our DFT code can't add it with our PAW files that hold 4f electrons in the core."], "structure": {"cell": {"a": 6.034, "b": 11.665, "c": 3.627}, "sites": [["Tb", "4g", 0.127, 0.1495, 0], ["W", "4g", 0.1296, 0.4161, 0], ["B", "4h", 0.0242, 0.6928, 0.5], ["B", "4h", 0.1135, 0.5471, 0.5], ["B", "4h", 0.1344, 0.968, 0.5], ["B", "4h", 0.2144, 0.814, 0.5]], "relaxed_in": "r²SCAN", "starting_structure": "a calculated one from the Materials Project"}, "values": {"conductivity_W_per_m_K": 41, "conductivity_by_axis_W_per_m_K": {"a": 39, "b": 34, "c": 48}, "isotopically_pure_conductivity_W_per_m_K": 43, "conductivity_in_100_nm_grains_W_per_m_K": 13, "conductivity_by_axis_within_one_100_nm_grain_W_per_m_K": {"a": 15, "b": 11, "c": 14}, "frequency_below_which_heat_is_carried_in_100_nm_grains_cm-1": {"50%": 111, "90%": 185}, "percent_of_heat_by_the_lowest_three_branches_in_100_nm_grains": 48, "lattice_thermal_diffusivity_mm2_per_s": 16, "isochoric_heat_capacity_MJ_per_m3_K": 2.57, "heat_carriers": {"median_free_path_nm": 240, "median_speed_km_per_s": 3.8, "median_lifetime_ps": 65, "percent_of_heat_capacity_that_carries_half_the_heat": 0.93}, "frequency_below_which_heat_is_carried_cm-1": {"50%": 90, "90%": 140}, "percent_of_heat_by_frequency_cm-1": {"0 to 60": 23, "60 to 80": 19, "80 to 100": 20, "100 to 120": 18, "120 to 140": 10, "140 to 160": 5, "160 to 180": 2, "over 180": 4}, "percent_of_heat_by_branch": {"1": 21, "2": 18, "3": 28, "4": 6, "5": 9, "6": 3, "7 to 72": 15}, "modes_that_carry_the_most_heat": [{"branch": 3, "at": "q = (0, 0, 1/13)", "equivalent_wavevectors": 2, "frequency_cm-1": 46, "speed_km_per_s": 6.4, "lifetime_ps": 350, "percent_of_heat": 6.4}, {"branch": 3, "at": "q = (0, 0, 2/13)", "equivalent_wavevectors": 2, "frequency_cm-1": 90, "speed_km_per_s": 5.8, "lifetime_ps": 260, "percent_of_heat": 3.2}, {"branch": 5, "at": "q = (1/7, 1/3, 1/13)", "equivalent_wavevectors": 8, "frequency_cm-1": 93, "speed_km_per_s": 4.6, "lifetime_ps": 66, "percent_of_heat": 2.4}, {"branch": 3, "at": "q = (1/7, 0, 1/13)", "equivalent_wavevectors": 4, "frequency_cm-1": 71, "speed_km_per_s": 6.1, "lifetime_ps": 70, "percent_of_heat": 2.2}, {"branch": 1, "at": "q = (1/7, 1/3, 1/13)", "equivalent_wavevectors": 8, "frequency_cm-1": 61, "speed_km_per_s": 3.9, "lifetime_ps": 85, "percent_of_heat": 2.2}, {"branch": 3, "at": "q = (0, 1/3, 1/13)", "equivalent_wavevectors": 4, "frequency_cm-1": 79, "speed_km_per_s": 5.7, "lifetime_ps": 67, "percent_of_heat": 2.2}, {"branch": 3, "at": "q = (1/7, 1/3, 0)", "equivalent_wavevectors": 4, "frequency_cm-1": 82, "speed_km_per_s": 5.1, "lifetime_ps": 81, "percent_of_heat": 2.1}, {"branch": 3, "at": "q = (0, 1/3, 0)", "equivalent_wavevectors": 2, "frequency_cm-1": 65, "speed_km_per_s": 6.2, "lifetime_ps": 80, "percent_of_heat": 2.1}], "heat_capacity_weighted_anharmonic_linewidth_percent_of_frequency": 0.35, "cubic_forces_at_classical_thermal_displacements_percent_of_harmonic": 11, "four_phonon_percent_of_heat_carrying_phonons_scattering": 2, "tunnelling_percent_of_conductivity": 1}, "ground_state": {"method": "r²SCAN", "program": "our DFT code", "energy_above_hull_meV_per_atom": 0, "magnetic_order_without_4f_moments": "none"}, "notes_on_the_results": {"notes": ["The conductivity would be 3% higher without four-phonon scattering, and unchanged in the relaxation-time approximation.", "Our own correction for the longest sound waves, which phono3py's mesh samples poorly, gives 14% of the conductivity.", "By the fitted force constants, the lowest optical mode at Γ is 98 cm⁻¹, moving the atoms mostly along a, with 48% of its kinetic energy on Tb and 48% on W; and the lowest mode of the waves that double the cell, at q = (0, 1/2, 0), is 63 cm⁻¹, moving the atoms mostly along a, with 46% of its kinetic energy on W and 45% on Tb. A mode can be low because its atoms are heavy, so these shares needn't show which atom is held most loosely.", "A separate calculation of its harmonic spectrum, by frozen waves, found no imaginary mode at its own wavevectors."]}, "run_times": {"this_property": ["Drawing of randomly displaced supercells: 3 s on 4 vCPUs (AMD EPYC).", "Our DFT code, r²SCAN single point, 62 runs: from 15 s (72 atoms, 24 k-points) to 2.2 min (96 atoms, 24 k-points) on 16 vCPUs, summing to 38 min.", "Our DFT code, r²SCAN DFPT permittivity and Born charges with their ground state (24 atoms, 162 k-points, 400-point k-mesh for the field's response in a reduced basis): 5.7 min on 16 vCPUs (AMD EPYC).", "Our DFT code, r²SCAN DFPT permittivity and Born charges with their ground state (24 atoms, 616 k-points, 9,504-point k-mesh for the field's response in a reduced basis): 28 min on 32 vCPUs (Intel Xeon).", "phono3py and FourPhonon, phonon Boltzmann transport with three-phonon scattering and randomly sampled four-phonon processes, after a fit of force constants to given forces (24 atoms, 273 three-phonon q-points): 4.0 min on 16 vCPUs (Intel Xeon).", "Together these used 28 vCPU-hours."]}}